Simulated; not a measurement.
{"formula": "YSe2Cl2", "space_group": "C2/m", "property": "refractive index and optical absorption", "method": {"name": "r²SCAN+rVV10 by independent particles, moved to HSE06's gap, without excitons, local fields, phonons or spin–orbit coupling", "program": "dft", "known_error": "In our tests on 54 crystals with direct gaps over 1.2 eV, it missed the refractive index measured below the gap by 3% on average, while Abbe numbers were about a quarter too high, and absorption near the edge was often only half the measured."}, "notes": ["Local fields would lower the index and the absorption most for light polarised perpendicular to its layers. In our tests on four layered semiconductors, that index less the one within the layers was 0.2 to 0.6 too high, so a large birefringence may be half the real one, and a small one many times too small or of the wrong sign.", "The onsets share the error of HSE06's gap. In our tests on 150 semiconductors to which it gave 1 to 4 eV, HSE06 missed the measured gap by 0.3 eV on average, and was up to about 1 eV too narrow in ionic ones.", "Coordinates of k are in the reciprocal axes of the conventional cell."], "caution": "Some of these results are doubtful; see the notes after them.", "structure": {"cell": {"a": 6.908, "b": 13.65, "c": 6.754, "beta": 110.45}, "sites": [["Y", "4g", 0, 0.1704, 0], ["Se", "4i", 0.1087, 0, 0.3003], ["Se", "4i", 0.2912, 0, 0.0793], ["Cl", "8j", 0.2063, 0.2228, 0.7421]], "relaxed_in": "r²SCAN+rVV10", "starting_structure": "a calculated one from the Open Quantum Materials Database"}, "values": {"refractive_index_at_long_wavelengths": 2.17, "electronic_permittivity": 4.7, "refractive_index_at_589_nm": 2.36, "refractive_index_at_589_nm_by_polarisation": {"along b": 2.03, "at 33° from c": 2.47, "at 13° from a": 2.55}, "birefringence_at_long_wavelengths": 0.331, "birefringence_at_589_nm": 0.521, "abbe_number": null, "onset_of_direct_absorption_at_1_per_μm_eV": 2.86, "onset_above_band_gap_eV": 1.23, "onset_of_direct_absorption_at_10_per_μm_eV": 2.91, "direct_absorption_at_589_nm_per_μm": 0.49, "efficiency_of_an_ideal_solar_cell_0.5_μm_thick_by_direct_absorption_percent": 8.4}, "ground_state": {"method": "r²SCAN+rVV10", "program": "dft", "energy_above_hull_meV_per_atom": 78, "magnetic_order": "none"}, "notes_on_the_results": {"notes": ["Every transition is moved up by 0.60 eV, which makes the least direct gap 1.76 eV, as in HSE06. The band gap in HSE06 is 1.63 eV, and without phonons nothing is absorbed between the two.", "The transition across r²SCAN+rVV10's least direct gap, at a point near k = (0.25, 0, 0.31), is forbidden or nearly so: its Kane energy 2|p|²/m is under 0.01 eV. The first transition at that point whose mean Kane energy is 1 eV or more lies 1.42 eV higher.", "Direct absorption that is under 1 per μm, but can still matter in a thick piece, begins at the least direct gap of 1.76 eV.", "Some polarisation reaches 1 per μm at 1.94 eV, and each has done so by 2.93 eV. But they don't all reach it at once until 3.75 eV.", "Up to 9 eV, the mean ε₂, smoothed by 0.1 eV, has peaks of 6.8 at 3.1 eV, 2.8 at 4.6 eV, 6.2 at 6.5 eV and 5.2 at 7.7 eV.", "Light of 589 nm lies above the direct gap, so the index there is the real part of a complex one, which we haven't tested and which can change fast with the wavelength. The mean index rises by 0.2304 from 656 to 486 nm, for an Abbe number of 5.9, which doesn't count, since the crystal absorbs at or near those wavelengths.", "Sunlight (AM1.5G) offers 24.6 mA/cm² above the band gap of 1.63 eV, of which a film 500 nm thick on a mirror, with no reflection at its front, absorbs 7.1 by direct transitions. With only the radiative loss of a perfect absorber with that gap, a film's efficiency would be 8.4%.", "The remaining notes are on the crystal's structure and ground state.", "At its size, the gap in r²SCAN+rVV10 is typically 20 to 40% too narrow, by our tests, and can be under half the real one."]}, "run_times": {"this_property": ["HSE06 single point with band energies (10 atoms, 48 k-points, bands at 6 k-points): 28 s on 16 vCPUs (Intel Xeon).", "r²SCAN+rVV10 single point with independent-particle optics (10 atoms, 60 k-points, 30-point k-mesh for the optics, 120 bands, k·p interpolation between the k-points): 78 s on 4 vCPUs (Intel Xeon).", "r²SCAN+rVV10 single point with independent-particle optics (10 atoms, 60 k-points, 1 k-point for the optics, 27 empty bands): 45 s on 4 vCPUs (Intel Xeon).", "Together these used 16 vCPU-minutes."]}}